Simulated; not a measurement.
{"formula": "La5Au4In", "space_group": "P4/mmm", "property": "optical response and colour of a metal", "method": {"name": "r²SCAN", "program": "dft", "known_error": "In our tests on 21 metals, its reflectance near 633 nm missed the measured one by 4 percentage points in the median, but by 19 to 28 in copper, TiN and AuAl₂, and in an earlier test by 38 in VN."}, "notes": ["The spectrum is that of independent particles, without local fields or spin–orbit coupling. The free electrons' damping isn't calculated, but taken as 0.1 eV. The transitions between bands are smeared by 0.1 eV, and their lifetimes, which would smooth peaks and dips, are left out.", "A reflectance is a flat surface's at normal incidence, and the colour is that of its mirror reflection in daylight. They and ε are means over polarisations. The film is free-standing and has that mean ε, and the sunlight is AM1.5G. The sphere is far smaller than the wavelength, and a value for a range is a mean over photon energy. The dip is the lowest clear local minimum from 390 to 750 nm, and its place is only rough.", "r²SCAN puts the filled d bands of Au too high, so any transitions from them begin too low, in a true metal by some tenths of an eV. r²SCAN misplaces the f levels of La, so the transitions from or to them are unreliable.", "The lowest plasmon is taken as the first energy at which ε₁ rises through zero with an ε₂ under 2, or under 5 if that zero is sharp. The strongest peak of energy loss can lie far higher. Over 8 eV ε₁ often grazes zero, so the plasmon can be many eV wide, and another zero could have counted. Its energy hasn't been tested against measurement."], "values": {"unscreened_plasma_energy_of_free_electrons_eV": 4.25, "least_unscreened_plasma_energy_over_polarisations_eV": 4.05, "polarisation_of_plasmon_and_onset": "none, as they are those of the mean ε", "lowest_plasmon_eV": 10.71, "interband_onset_eV": null, "reflectance_percent": {"450 nm": 51, "550 nm": 63, "633 nm": 60, "650 nm": 59}, "permittivity_at_633_nm": {"ε1": -6.3, "ε2": 19}, "dip_in_reflectance": {"wavelength_nm": 690, "reflectance_percent": 58}, "interband_ε2": {"0.5 eV": 73, "0.75 eV": 38, "1 eV": 28, "1.25 eV": 23, "1.5 eV": 19, "2 eV": 18, "3 eV": 5.7, "5 eV": 8.0}, "plasmonic_quality_−ε1/ε2_at_633_nm": 0.33, "colour_CIELAB": {"L*": 83, "a*": -5, "b*": 9, "C*": 11}, "sunlight_absorbed_by_an_opaque_piece_percent": 38, "daylight_through_a_10_nm_film_percent": 30, "width_of_hyperbolic_range_eV": 0.0, "absorption_of_a_small_sphere_in_water_um2_per_um3": {"400 to 700 nm": 28, "700 to 1350 nm": 6.2}, "mean_interband_ε2_from_800_to_2500_nm": 33}, "structure": {"cell": {"a": 3.773, "c": 19.401}, "sites": [["La", "1a", 0, 0, 0], ["La", "2g", 0, 0, 0.1951], ["La", "2g", 0, 0, 0.3887], ["Au", "2h", 0.5, 0.5, 0.097], ["Au", "2h", 0.5, 0.5, 0.2903], ["In", "1d", 0.5, 0.5, 0.5]], "relaxed_in": "r²SCAN", "starting_structure": "a calculated one from the Alexandria database"}, "ground_state": {"method": "r²SCAN", "program": "dft", "energy_above_hull_meV_per_atom": 56, "magnetic_order": "none"}, "notes_on_the_results": {"notes": ["The free electrons' plasma energy is 4.25 eV (4.3 across c and 4.1 along c). The mean ε₁ first rises through zero at 3.30 eV, but with an ε₂ of 5.0 that is too damped to count as a plasmon. With such a loss a zero counts only if its width is under a fifth of its energy, and this one's width is 1.17 eV. The lowest zero that is sharp, or has little loss, is the plasmon at 10.71 eV.", "Up to 8 eV, the mean ε₂ of the transitions between bands has a local peak of 9.6 at 4.7 eV. It is already over 1 at 0.3 eV, the lowest energy that is looked at, so no onset is given. A clear window, in which it stays under 1 just above the plasmon, is looked for only where the plasmon lies under 5 eV.", "At 633 nm, depending on the polarisation, it reflects 61% across c and 58% along c, a contrast of 3 points.", "Between 0.5 and 5 eV, a small sphere of it in water absorbs with its most prominent peak at 3.09 eV, where its cross-section for each volume is 57 μm² per μm³ and ε is −1.8 + 4.8i. The sphere's plasmon needs ε₁ near −3.5 and a small ε₂.", "From 5.30 eV to 5.70 eV, ε₁ is negative for one polarisation and positive for another, and that is the widest of several such stretches. But to count as hyperbolic it has to be larger in size than ε₂ in both, and no such range is 0.05 eV wide. Within that stretch it comes nearest at 5.50 eV, where ε is −0.35 + 7.2i across c and 0.33 + 7.3i along c."]}, "run_times": {"this_property": ["r²SCAN single point with independent-particle optics (10 atoms, 256 k-points, 128-point k-mesh for the optics, 212 bands, k·p interpolation between the k-points): 3.9 min on 4 vCPUs (AMD EPYC)."]}}